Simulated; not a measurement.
{"formula": "La7YAl8O24", "space_group": "Pm-3m", "property": "band gap", "method": {"name": "HSE06, without phonons or spin–orbit coupling, but for the values that name the coupling", "program": "dft"}, "notes": ["Whether the gap is direct is left open, since the calculated cell is nearly 8 copies of a smaller one, whose bands it folds together."], "values": {"band_gap_eV": 4.79, "gap_type": null, "least_direct_gap_eV": null, "band_gap_with_spin_orbit_eV": 4.78}, "structure": {"cell": {"a": 7.549}, "sites": [["La", "1a", 0, 0, 0], ["La", "3c", 0, 0.5, 0.5], ["La", "3d", 0.5, 0, 0], ["Y", "1b", 0.5, 0.5, 0.5], ["Al", "8g", 0.2514, 0.2514, 0.2514], ["O", "12i", 0, 0.2506, 0.2506], ["O", "12j", 0.5, 0.253, 0.253]], "relaxed_in": "r²SCAN", "starting_structure": "a calculated one from the Materials Project"}, "ground_state": {"method": "r²SCAN", "program": "dft", "energy_above_hull_meV_per_atom": 20, "band_gap_eV": 3.93, "magnetic_order": "none"}, "notes_on_the_results": {"notes": ["The gap with spin–orbit coupling is HSE06's, less the 0.01 eV that the coupling takes from the gap in r²SCAN on this structure."], "on_the_method": {"known_error": "In our tests on crystals other than halides to which it gave 4 to 6 eV, HSE06 missed 14 measured band gaps by 0.4 eV on average, nearly always too narrow, and 28 edges of absorption by as much, either way."}}, "run_times": {"this_property": ["HSE06 single point with band energies (40 atoms, 3×3×3 k-mesh, bands at 3 k-points): 29 s on 16 vCPUs (AMD EPYC).", "r²SCAN+SOC single point with band energies (40 atoms, 3×3×3 k-mesh, with a search for the band edges over many further k-points): 26 s on 16 vCPUs (AMD EPYC).", "Together these used 15 vCPU-minutes.", "Of these, the runs added for a study of the band edges with spin–orbit coupling (methods run: r²SCAN+SOC) used 6.9 vCPU-minutes.", "A calculation may also rest on runs that weren't added for it."]}}